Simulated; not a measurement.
{"formula": "KNa2YSi6O15", "space_group": "Imma", "property": "point defect", "of": {"defect": "N on O's site", "site": ["O", "8h", 0, 0.1202, 0.408]}, "method": {"name": "HSE06 supercell at one k-point, with the atoms held where r²SCAN left them after a search in PBEsol, and corrected for its size", "program": "VASP 6.6.1, with our DFT code for the band gap and the permittivities, and pydefect 0.10.1 for the correction"}, "notes": ["Only the nearest neighbours are listed, so longer bonds may be left out.", "The remaining notes are on the crystal's structure and ground state.", "The gap in r²SCAN is typically 20 to 30% too narrow, by our tests."], "caution": "Some of these results are doubtful; see the notes after them.", "structure": {"cell": {"a": 8.567, "b": 14.973, "c": 10.611}, "sites": [["K", "4e", 0, 0.25, 0.1803], ["Na", "8g", 0.25, 0.508, 0.25], ["Y", "4a", 0, 0, 0], ["Si", "8h", 0, 0.15, 0.7154], ["Si", "16j", 0.1722, 0.1456, 0.4686], ["O", "4e", 0, 0.25, 0.7749], ["O", "8h", 0, 0.0724, 0.8163], ["O", "8h", 0, 0.1202, 0.408], ["O", "8i", 0.2043, 0.25, 0.429], ["O", "16j", 0.1526, 0.1391, 0.6218], ["O", "16j", 0.1906, 0.0862, 0.0847]], "relaxed_in": "r²SCAN", "starting_structure": "a calculated one from the Materials Project"}, "values": {"host_band_gap_eV": 6.71, "stable_charges": [0, -1], "further_charges_may_be_stable": true, "transition_levels": [{"charges": "0/-1", "above_valence_band_eV": 2.79, "below_conduction_band_eV": 3.91}]}, "ground_state": {"method": "r²SCAN", "program": "our DFT code", "energy_above_hull_meV_per_atom": 0, "magnetic_order": "none"}, "notes_on_the_results": {"notes": ["Charges from +1 to −1 were calculated, in a supercell of 100 atoms whose images lie 10.1 Å apart. There, at one mean-value k-point, away from Γ, VASP relaxed eleven defect structures with PBEsol, and then, with r²SCAN, the best at each charge that the defect held. A relaxation stops, often at its first step in the second functional, once it is predicted to gain under 4 meV more in the first or 8 meV in the second, and that gain is counted. One that runs out of steps may have up to 50 meV left. The size correction (after Kumagai and Oba) uses a static permittivity of 5.8 to 7.6 by axis. Of three sites it is on the one that is lowest at a charge of −1, by 0.22 and 1.10 eV in PBEsol. Its other charges were started only there, and on another site its levels may differ. Of the six sites that O has, only three were calculated.", "VASP then ran HSE06 on three of the defect's structures and on the perfect cell, with the atoms held. Those are the states that were stable in r²SCAN or might become so, and the hybrid hasn't tested any other charge. The valence-band top is the perfect cell's highest level, moved by r²SCAN's step from its k-point to the true top, and the gap of 6.7 eV is HSE06's by our DFT code.", "The study in r²SCAN has these doubts. At a charge of +1, but for the move of the valence-band top to HSE06's, holes are bound hardly more deeply than in the perfect crystal, if at all, and may lie on the host. So that charge isn't counted. Whether a charge more positive than 0 is stable isn't known, since that turns on an energy that this method can't give. The hybrid ran only on its structures, so a level beside a charge of +1 isn't settled here either.", "As the Fermi level rises through the gap, the defect's charge goes from 0 to −1. (0/−1) lies 2.79 eV above the valence-band top and 3.91 eV below the conduction-band bottom. No positive state was found to be stable in the gap (though the crossing (+1/0) lies only 0.38 eV inside the valence band).", "Counting from the valence-band top, the study from r²SCAN's energies, in the same gap, has (+1/0) at 0.28 eV; (0/−1) at 2.85 eV. Not all of that study's levels are settled.", "At a charge of −1, it has 2 Si at 1.66 Å, where O had 2 Si at 1.65 Å. At a charge of 0, with one unpaired electron and 80% of the atoms' spin on one N, it has 2 Si at 1.74 Å, where O had 2 Si at 1.65 Å.", "At a charge of +1, HSE06 leaves a force of 1.3 eV/Å, net of any in the perfect cell, on an atom of a localised state that misses being stable by 0.38 eV, so that state might gain up to some tenths of an eV by relaxing.", "HSE06 often makes so wide a gap too narrow, by a few tenths of an eV or, in the widest, by over 2 eV, so levels may lie further from one edge or both than is given, and one just inside the true gap may be missed."], "on_the_method": {"known_error": "Only two deep acceptors' levels were checked, which were 0.06 and 0.13 eV deeper than measured."}}, "run_times": {"this_property": ["Our DFT code, r²SCAN single point (50 atoms, 16 k-points): 23 s on 4 vCPUs (AMD EPYC).", "Our DFT code, HSE06 single point with band energies (50 atoms, 16 k-points, bands at 2 k-points): 3.1 min on 32 vCPUs (AMD EPYC).", "Our DFT code, r²SCAN single point with band energies (50 atoms, 36 k-points, bands at 4 k-points): 26 s on 16 vCPUs (AMD EPYC).", "Our DFT code, r²SCAN DFPT Γ-point phonons, permittivity and Born charges with their ground state (50 atoms, 16 k-points, further k-points of its own for the field's response): 2.2 min on 16 vCPUs (AMD EPYC).", "pydefect, finite-size charge corrections, 12 runs: 2 to 3 s each on 4 vCPUs (AMD EPYC), summing to 32 s.", "Its runs, timed or not, include those on the perfect crystal, and the semilocal search for the defect's structures."]}}